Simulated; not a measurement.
{"formula": "Cs2OsF6", "space_group": "P-3m1", "property": "effective masses", "method": {"name": "r²SCAN without spin–orbit coupling or phonons, as the bare bands' conductivity masses, averaged over each edge's carriers at 300 K", "program": "The DFT code and BoltzTraP2 26.3.1"}, "notes": ["A carrier's mass is the harmonic mean over directions.", "The distance to the next band is the least at one k-point, among the states within 0.1 eV of the edge.", "The masses are averaged over magnetic domains.", "Spin–orbit coupling on its heavy atoms can change the masses markedly.", "The moments are held in their order, which a real crystal may have lost at 300 K. Another order, even of nearly the same energy, can halve or double a heavy mass.", "Values are capped at 50 mₑ. A heavier mass is only rough, and the interpolation's noise can make it far too light.", "The magnetic cell is 4 times as large as the crystal's primitive cell. That folds the bands, so the next band can be the same one, brought from another wavevector.", "The remaining notes are on the crystal's structure and ground state.", "The magnetic orders were compared without spin–orbit coupling, which is strong on Os, and can change which is lowest.", "r²SCAN can choose the wrong magnetic order, or give one to a crystal that really has none."], "caution": "Some of these results are doubtful; see the notes after them.", "structure": {"cell": {"a": 6.263, "c": 4.978}, "sites": [["Cs", "2d", "1/3", "2/3", 0.2943], ["Os", "1a", 0, 0, 0], ["F", "6i", 0.1505, 0.8495, 0.7841]], "relaxed_in": "r²SCAN", "starting_structure": "a calculated one, made by putting other elements into a structure from the Materials Project or the Crystallography Open Database and relaxing it with the learned potential PET-OMat"}, "values": {"electron_mass_mₑ": "over 50", "electron_masses_by_direction_mₑ": {"in the ab plane": "over 50", "along c": "over 50"}, "electron_density_of_states_mass_mₑ": 24, "effective_density_of_conduction_states_at_300_K_per_cm3": 2.9e+21, "distance_to_the_next_conduction_band_of_its_spin_eV": 0.01, "hole_mass_mₑ": "over 50", "hole_masses_by_direction_mₑ": {"in the ab plane": "over 50", "along c": "over 50"}, "hole_density_of_states_mass_mₑ": 24, "effective_density_of_valence_states_at_300_K_per_cm3": 2.9e+21, "distance_to_the_next_valence_band_of_its_spin_eV": 0.02}, "ground_state": {"method": "r²SCAN", "program": "dft", "energy_above_hull_meV_per_atom": 0, "magnetic_order": "antiferromagnetic", "kind_of_order_is_decided_in_this_method": false}, "notes_on_the_results": {"notes": ["Electrons: 210 mₑ in the ab plane and 230 along c, with a harmonic mean of 220. Their density-of-states mass, with all bands and valleys, is 23.9 mₑ. At the edge's own wavevector, the next band of its spin lies 0.05 eV higher. Among the states within 0.1 eV of the edge, that vertical distance falls to about 0.01 eV.", "Holes: 360 mₑ in the ab plane and 610 along c, with a harmonic mean of 410. Their density-of-states mass, with all bands and valleys, is 23.6 mₑ. At the edge's own wavevector, the next band of its spin lies 0.05 eV lower. Among the states within 0.1 eV of the edge, that vertical distance falls to about 0.02 eV.", "The gap of these bands, 0.76 eV, is well under HSE06's, 2.33, so their edges may be other states than the real ones, or have other shapes.", "The remaining notes are on the crystal's structure and ground state.", "The magnetic order is undecided, since the lowest states are too close to rank with confidence.", "In its magnetic order, a distortion strains the crystal by up to 1.7% and shifts atoms by up to 0.10 Å, which is averaged out in the structure that is given.", "Without a U, the gap in r²SCAN of a compound with moments on an open d shell can be several times too narrow.", "By the formula's charges, its Os has four 5d electrons, and in an octahedron spin–orbit coupling usually leaves such an ion with no moment (J = 0). So the real crystal may well have no moments on Os, and no order of them. In our tests K₂OsBr₆ and Ba₂YIrO₆ kept their moments even with the coupling, though both are really non-magnetic (Warzanowski et al., doi:10.1103/PhysRevB.108.125120, 2023; and Hammerath et al., arXiv:1707.06027, 2017)."], "on_the_method": {"known_error": "We have no test on magnets or on bands as narrow as its electrons' and holes', whose masses depend strongly on the functional, and whose real carriers often hop as small polarons."}}, "run_times": {"this_property": ["r²SCAN single point with band energies, 4 runs (36 atoms, 96 k-points, spin-polarised): from 71 s (bands at 40 k-points) to 5.0 min (bands at 320 k-points) on 16 vCPUs (AMD EPYC), summing to 12 min.", "BoltzTraP2, band interpolation and Boltzmann transport (36 atoms, 12 bands, 43 irreducible k-points): 5 s on 4 vCPUs (Intel Xeon).", "Together these used 3.2 vCPU-hours."]}}